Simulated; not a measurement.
{"property": "binding energies and charge levels of a defect pair", "host": "diamond", "formula": "C", "space_group": "Fd-3m", "defect": "As on a site of C next to Be on a site of C", "symbol": "As_C–Be_C", "method": "The defects' values and the gaps are calculated by DFT, and not measured. The main ones are the hybrid HSE06's, with r²SCAN's beside them where those were obtained. The program is the DFT code, a plane-wave PAW code, at 420 eV, with one mean-value k-point in each supercell. In every functional the cell is held at r²SCAN's lattice, and the host's sites and the distances between them are r²SCAN's. At each charge r²SCAN relaxed many starts in the small cell (sites, bonds made or broken, spins and random moves), and the best of those in the main cell. HSE06 then relaxed the best few at the charges that might be stable, with further starts where a carrier might settle on one atom. In the main cell the lowest states' energies add r²SCAN's change from that k-point to a 2×2×2 mesh. Charged cells have Kumagai and Oba's correction (Phys. Rev. B 89, 195205), by our own code, with the static permittivity. Band edges are the perfect crystal's in the same functional, a hybrid's from a coarse mesh plus r²SCAN's change to a fine one, and they aren't shifted to the measured gap. As a check of the size, r²SCAN's lowest structures were relaxed again in the large cell. There is no spin–orbit coupling, dispersion term or vibrational energy. Each run's spin is collinear and fixed. Open shells with no net spin were tried only on dangling bonds in a covalent crystal, or where some moments had turned over by themselves. Holes on separate anions were mostly tried only with parallel spins, so their net spin is undecided.", "known_error": "Against 60 measured levels of pairs, most of them in Si and none a deep one in an oxide, this method's HSE06 missed by 0.09 eV on average and by at most 0.42, so close levels or spins may be in the wrong order, and 14 of the 60 came out metastable or at or beyond a band's edge. Against 18 measured binding energies HSE06 missed by 0.21 eV on average and by at most 0.74, nearly always binding too strongly. Other functionals' values weren't checked against measurements. Levels in wide-gap oxides and nitrides are probably less sure, since they move with the share of exact exchange. The large cell moved about 95% of r²SCAN's levels and bindings by 0.09 eV or less, though it tends to move a layered host's further. Searching 61 defects again, with three times the random moves, found a lower state in HSE06 for 5 of them, by 0.2 to 0.5 eV, and at 7 of 183 stable charges.", "definitions": "The two parts are nearest neighbours of their kinds of site, and an interstitial lies beside its partner or on an atom beside it. A binding energy is the separate parts' energy less the pair's, so it's positive where they attract. At a fixed charge the parts share it in the cheapest way that their counted states allow, which may leave a hole (h⁺) or an electron (e⁻) to the crystal. At a given Fermi level each has its own stable charge, and electrons come and go at that level. A neutral defect is the lowest of its neutral state and its charged ones with their carriers given to the crystal, at the band's edge or self-trapped. Each charge has the lowest sites, shape and spin that were found for it, so a level may join states on unlike sites. Levels are thermodynamic. Stable charges, structures and unlabelled values are HSE06's. A level at or just beyond an edge is of a localised state, and may lie inside the real gap, above all where HSE06's is too narrow. Another functional's values are for the same charges, from its own valence band, and may lie outside its own gap. They're left out where no such state was obtained in it, or its lowest isn't counted. A state isn't counted if a carrier has over 30% of its weight spread on the far half of the atoms, so shallow, hydrogen-like levels are missing, and such a donor or acceptor shows as charged across the gap. Nor is one in which the host breaks down at an extreme charge, by joining its anions with more holes than the parts bring or by further atoms leaving their sites, though most that have a milder charge's shape do count, as do most pairs with v_O at +2. Such states weren't searched in full. A state's energy is its cell's less the perfect cell's, with its electrons exchanged at the valence band's top and no reservoir for its atoms. Its nearest atoms are in Å from its middle. An atom's moment is the spin in its share of the cell, which can be a neighbour's dangling bond's. A small v is a vacancy.", "notes_with_values_in_HSE06_unless_they_name_another_method": ["Some of these results are doubtful; see the notes after them."], "band_gap_eV": {"HSE06": 5.3, "r2SCAN": 4.36}, "binding_energies": {"at_fixed_charge": [{"reaction": "As_C(+1) + Be_C(0) → As_C–Be_C(+1)", "binding_eV": {"HSE06": 2.74, "r2SCAN": 2.5, "r2SCAN_in_the_large_cell": 2.48}}, {"reaction": "As_C(+1) + Be_C(-1) → As_C–Be_C(0)", "binding_eV": {"HSE06": 2.2, "r2SCAN": 2.12, "r2SCAN_in_the_large_cell": 2.13}}, {"reaction": "As_C(+1) + Be_C(-2) → As_C–Be_C(-1)", "binding_eV": {"HSE06": 2.33, "r2SCAN": 2.27, "r2SCAN_in_the_large_cell": 2.29}}], "by_fermi_level_in_HSE06": [{"fermi_level": "the valence band's top", "reaction": "As_C(+1) + Be_C(+1) + e⁻ → As_C–Be_C(+1)", "binding_eV": {"HSE06": 2.65}}, {"fermi_level": "mid-gap", "reaction": "As_C(+1) + Be_C(-2) → As_C–Be_C(-1)", "binding_eV": {"HSE06": 2.33}}, {"fermi_level": "the conduction band's bottom", "reaction": "As_C(0) + Be_C(-2) → As_C–Be_C(-1) + e⁻", "binding_eV": {"HSE06": 2.13}}], "between_neutral_defects_in_HSE06": {"binding_eV": {"HSE06": 6.22}, "with_their_carriers_in_the_crystal": []}, "further_apart_in_r2SCAN": {"charge": -1, "about": "Some pairings beyond nearest neighbours, on the nearest pair's kinds of site, each relaxed once at its spin, with no search. A negative energy means that it's bound more strongly.", "pairings": [{"sites_apart_Å": 2.52, "energy_above_the_nearest_pair_eV": {"r2SCAN": 0.0}}, {"sites_apart_Å": 2.95, "energy_above_the_nearest_pair_eV": {"r2SCAN": 0.37}}, {"sites_apart_Å": 3.56, "energy_above_the_nearest_pair_eV": {"r2SCAN": 0.82}}]}}, "stable_charges_in_HSE06": [1, 0, -1], "charge_transition_levels": [{"transition": "(+1/0)", "above_valence_band_eV": {"HSE06": 1.62, "r2SCAN": 1.1, "r2SCAN_in_the_large_cell": 1.09}, "below_conduction_band_in_HSE06_eV": 3.69}, {"transition": "(0/-1)", "above_valence_band_eV": {"HSE06": 2.1, "r2SCAN": 1.67, "r2SCAN_in_the_large_cell": 1.68}, "below_conduction_band_in_HSE06_eV": 3.21}], "parts_alone": {"As_C": {"stable_charges_in_HSE06": [1, 0], "charge_transition_levels": [{"transition": "(+1/0)", "above_valence_band_eV": {"HSE06": 5.09, "r2SCAN": 4.33, "r2SCAN_in_the_large_cell": 4.23}, "below_conduction_band_in_HSE06_eV": 0.21}]}, "Be_C": {"stable_charges_in_HSE06": [1, 0, -1, -2], "charge_transition_levels": [{"transition": "(+1/0)", "above_valence_band_eV": {"HSE06": 0.09, "r2SCAN": -0.14, "r2SCAN_in_the_large_cell": -0.05}, "below_conduction_band_in_HSE06_eV": 5.21}, {"transition": "(0/-1)", "above_valence_band_eV": {"HSE06": 1.07, "r2SCAN": 0.73, "r2SCAN_in_the_large_cell": 0.73}, "below_conduction_band_in_HSE06_eV": 4.23}, {"transition": "(-1/-2)", "above_valence_band_eV": {"HSE06": 2.24, "r2SCAN": 1.82, "r2SCAN_in_the_large_cell": 1.84}, "below_conduction_band_in_HSE06_eV": 3.07}]}}, "states": [{"method": "HSE06, with r²SCAN's change to the finer mesh in its energy", "charge": 1, "stable_for_fermi_levels_eV": [0.0, 1.62], "net_spin_μB": 0, "structure": "One As lies 0.37 Å from a 4-fold site of C, with 6 C at 1.84 to 2.30 Å and 1 Be at 1.97 Å. One Be lies 0.80 Å from a 4-fold site of C, with 6 C at 1.64 to 1.95 Å and 1 As at 1.97 Å. Those two atoms are 1.97 Å apart.", "energy_eV": {"HSE06": -4439.658}, "of_which_Kumagai_Oba_correction_eV": 0.45, "nearest_atoms": ["As -0.57 0.57 0.57", "Be 0.57 -0.57 -0.57", "C -0.94 -1.03 -1.03", "C 1.03 -1.03 0.94", "C 1.03 0.94 -1.03", "C 0.25 1.74 1.74", "C -1.74 1.74 -0.25", "C -1.74 -0.25 1.74", "C 1.90 -1.90 -0.09", "C 0.09 -1.90 -1.90", "C 1.90 -0.09 -1.90"]}, {"method": "HSE06, with r²SCAN's change to the finer mesh in its energy", "charge": 0, "stable_for_fermi_levels_eV": [1.62, 2.1], "net_spin_μB": 1, "structure": "One As lies on a 4-fold site of C, with 3 C at 1.80 Å and 1 Be at 1.89 Å. One Be lies 0.53 Å from a 4-fold site of C, with 3 C at 1.62 Å and 1 As at 1.89 Å. Those two atoms are 1.89 Å apart. Its largest moments, in μB, are 0.22 on As, 0.13 on Be, 0.11 on C, 0.10 on C and 0.10 on C.", "energy_eV": {"HSE06": -4438.04}, "of_which_Kumagai_Oba_correction_eV": 0, "nearest_atoms": ["As 0.54 -0.54 0.54", "Be -0.54 0.54 -0.54", "C -1.21 -0.77 -1.21", "C 0.77 1.21 -1.21", "C -1.21 1.21 0.77", "C -0.37 -1.64 1.64", "C 1.64 0.37 1.64", "C 1.64 -1.64 -0.36", "C -2.04 0.22 -2.04", "C -0.22 2.04 -2.04", "C -2.04 2.04 -0.22"]}, {"method": "HSE06, with r²SCAN's change to the finer mesh in its energy", "charge": -1, "stable_for_fermi_levels_eV": [2.1, 5.3], "net_spin_μB": 0, "structure": "One As lies on a 4-fold site of C, with 3 C at 1.79 Å and 1 Be at 1.81 Å. One Be lies 0.36 Å from a 4-fold site of C, with 3 C at 1.61 Å and 1 As at 1.81 Å. Those two atoms are 1.81 Å apart.", "energy_eV": {"HSE06": -4435.943}, "of_which_Kumagai_Oba_correction_eV": 0.158, "nearest_atoms": ["As -0.52 0.52 0.52", "Be 0.52 -0.52 -0.52", "C -0.66 -1.30 -1.30", "C 1.30 -1.30 0.66", "C 1.30 0.66 -1.30", "C -1.59 1.59 -0.42", "C -1.59 -0.42 1.59", "C 0.42 1.59 1.59"]}], "search": {"charges_tried": [-3, -2, -1, 0, 1, 2, 3], "r2SCAN_relaxations_in_the_small_cell": 340, "r2SCAN_relaxations_in_the_main_cell": 18, "HSE06_relaxations": 7}, "host_crystal": {"lattice": "relaxed in r²SCAN", "primitive_cell_Å": ["0.0000 1.7800 -1.7800", "-1.7800 -1.7800 0.0000", "0.0000 1.7800 1.7800"], "atoms_Å": ["C -1.3350 0.4450 -1.3350", "C -0.4450 1.3350 1.3350"], "static_permittivity_in_r2SCAN_xx_yy_zz": [5.8, 5.8, 5.8], "supercells": {"small": {"atoms": 96, "nearest_image_Å": 8.7}, "main": {"atoms": 216, "nearest_image_Å": 10.7, "matrix": [[-3, 0, 3], [-3, 0, -3], [-3, -6, -3]], "k_point": [0.23, -0.23, -0.25]}, "large": {"atoms": 512, "nearest_image_Å": 14.2}}}, "notes_on_the_results": {"notes_with_values_in_HSE06_unless_they_name_another_method": ["Be_C(0) has another spin within 0.1 eV, so its spin is undecided."]}, "run_times": ["search of many r²SCAN relaxations, four at a time, in the small cell, 11 runs (96 atoms): 282 to 1,080 s each on 16 vCPUs (AMD EPYC).", "r²SCAN relaxation, in the main cell, 22 runs: 29 to 97 s each on 8 vCPUs (AMD EPYC, Intel Xeon).", "HSE06 band edges, in the primitive cell (2 atoms): 8 s on 32 vCPUs (AMD EPYC).", "r²SCAN band edges, in the primitive cell, 2 runs (2 atoms): 6 to 27 s each on 32 vCPUs (AMD EPYC).", "HSE06 relaxation, in the main cell, 8 runs: 4 to 10 s each on one H100.", "r²SCAN single point, in the main cell on 2×2×2 k-points, 14 runs: 36 to 100 s each on 16 vCPUs (AMD EPYC).", "r²SCAN single point, in the main cell, 3 runs: 28 to 49 s each on 8 vCPUs (AMD EPYC).", "r²SCAN relaxation, in the large cell: 44 s on 32 vCPUs (AMD EPYC).", "r²SCAN relaxation, in the large cell, 3 runs: 6 to 8 s each on one H100."]}